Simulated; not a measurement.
{"formula": "HgH2F5", "space_group": "P1", "property": "altermagnetism and spin splitting", "method": {"name": "r²SCAN+rVV10", "program": "dft", "known_error": "Its classing of a given order agreed with a second analysis for all 137 antiferromagnets in our tests, so it is as sure as the calculated order and structure."}, "notes": ["These values belong to the calculated collinear order, which may well not be the real one, and another order would have others.", "In the calculated order, spins are opposed in all of the Hg–Hg pairs at 4.91 Å and in none at 4.98 Å. The real crystal's pattern can be another.", "The values leave out spin–orbit coupling.", "The remaining notes are on the crystal's structure and ground state.", "r²SCAN+rVV10 can choose the wrong magnetic order, or give one to a crystal that really has none."], "caution": "The crystal's structure or ground state is in some doubt; see the notes after the results.", "structure": {"cell": {"a": 4.906, "b": 5.049, "c": 5.038, "alpha": 70.43, "beta": 60.39, "gamma": 60.02}, "sites": [["Hg", "1a", 0, 0, 0], ["H", "1a", -0.003, 0.5063, 0.5009], ["H", "1a", 0.6061, 0.6741, 0.1182], ["F", "1a", 0.1106, 0.2327, 0.5512], ["F", "1a", 0.2893, 0.5958, 0.8305], ["F", "1a", 0.5233, 0.9036, 0.0519], ["F", "1a", 0.6977, 0.3819, 0.2241], ["F", "1a", 0.8908, 0.7573, 0.4589]], "relaxed_in": "r²SCAN+rVV10", "starting_structure": "a calculated one from the Alexandria database"}, "values": {"is_altermagnet": false, "largest_spin_moment_within_a_sphere_μB": 0.32}, "ground_state": {"method": "r²SCAN+rVV10", "program": "dft", "energy_above_hull_meV_per_atom": 81, "magnetic_order": "antiferromagnetic", "kind_of_order_is_decided_in_this_method": false}, "notes_on_the_results": {"notes": ["It isn't an altermagnet, since a translation takes one spin's atoms to the other's, which makes the two spins' bands the same at every k-point. None of the orders that were searched is one.", "The remaining notes are on the crystal's structure and ground state.", "The magnetic order is undecided, since the lowest states are too close to rank with confidence.", "The gap depends on the order: in r²SCAN+rVV10 and on the same k-points, another state, with a net moment of 1.0 μB per formula unit, has a gap that is 0.16 eV narrower.", "At its size, the gap in r²SCAN+rVV10 is typically 20 to 40% too narrow, by our tests, and can be under half the real one."]}}